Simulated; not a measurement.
{"formula": "TiCoPt2", "space_group": "I4/mmm", "property": "orbital make-up of the electronic states", "method": {"name": "r²SCAN, with Löwdin's projections of the states", "program": "our DFT code", "known_error": "In our tests on 61 crystals, our DFT code and VASP agreed within 0.05 eV on a centre and 1 point on a share nine times in ten, but another choice of orbitals often changes a share by 10 to 60% of itself, and typically moves a centre by 0.1 eV, or by 0.3 for an early metal's d and 0.7 for a metal's p."}, "notes": ["Our DFT code projects the states on free atoms' orbitals, made orthogonal by Löwdin's method, and our own script averages over energy, so counts and shares are approximate.", "A shell's centre is the mean energy of the middle 80% of its filled states, over all its element's atoms, and its marks are the means around their 10% and 90% points. Its count includes its share of the bonds, so a formally empty shell has one too.", "Energies are from the Fermi level, and states are counted down to −12 eV, or −17 for Ti 3d. A shell may have gaps between its marks, so its centre is a mean and needn't be a level. Weight in a distant band can pull a mark far out, and the centre too.", "Densities of states are of both spins, and are converged to about 5%, except beside narrow peaks and in dips. Those at the Fermi level are averaged over about 0.1 eV, so beside a steep edge they take in its tail.", "The rest of the states lies in shells that aren't named, such as most elements' outer s, or in no orbital, as between the atoms. Most metals' empty p shells aren't projected on, so their neighbours' counts and shares take in part of that weight.", "These states are calculated without spin–orbit coupling, which would split Pt 5d.", "The remaining notes are on the crystal's structure and ground state.", "r²SCAN can give a metal moments that are too large, or that the real one lacks, and can choose the wrong order."], "structure": {"cell": {"a": 3.853, "c": 7.628}, "sites": [["Ti", "2a", 0, 0, 0], ["Co", "2b", 0, 0, 0.5], ["Pt", "4d", 0, 0.5, 0.25]], "relaxed_in": "r²SCAN", "starting_structure": "a calculated one from the Alexandria database"}, "values": {"filled_shells": {"Ti 3d": {"electrons_per_atom": 2.9, "centre_eV": -2.65, "lower_mark_eV": -5.8, "upper_mark_eV": -0.4}, "Co 3d": {"electrons_per_atom": 7.7, "centre_eV": -2.53, "lower_mark_eV": -4.9, "upper_mark_eV": -0.8}, "Pt 5d": {"electrons_per_atom": 8.9, "centre_eV": -4.09, "lower_mark_eV": -6.1, "upper_mark_eV": -1.8}}, "states_at_the_fermi_level_per_eV_per_atom": 0.44, "mean_states_per_eV_per_atom_in_ranges_from_the_fermi_level": {"−1.5 to 0 eV": 0.8, "−0.3 to 0 eV": 0.51, "0 to 0.3 eV": 0.36, "0 to 1.5 eV": 0.81}, "shares_at_the_fermi_level_percent": {"Ti 3d": 38, "Co 3d": 27, "Pt 5d": 17, "the rest": 18}, "states_at_the_fermi_level_per_eV_per_atom_of_its_element": {"Ti 3d": 0.66, "Co 3d": 0.47, "Pt 5d": 0.15}}, "ground_state": {"method": "r²SCAN", "program": "our DFT code", "energy_above_hull_meV_per_atom": 0, "magnetic_order": "ferromagnetic"}, "notes_on_the_results": {"notes": ["Within 1.5 eV of the Fermi level the density of states, per eV and atom and averaged over about 0.1 eV, is highest (1.23) at the upper end of that range. Within 1.5 eV of the Fermi level it is lowest (0.33) at +0.30 eV."]}, "run_times": {"this_property": ["Our DFT code, r²SCAN single point with density of states (4 atoms, 10×10×10 k-mesh, 19×19×19 k-mesh for the density of states, spin-polarised): 25 s on 16 vCPUs (AMD EPYC)."]}}